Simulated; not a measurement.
{"formula": "Ti5CoNi4", "space_group": "P4/mmm", "property": "optical response and colour of a metal", "method": {"name": "r²SCAN", "program": "dft", "known_error": "In our tests on 21 metals, its reflectance near 633 nm missed the measured one by 4 percentage points in the median, but by 19 to 28 in copper, TiN and AuAl₂, and in an earlier test by 38 in VN."}, "notes": ["The spectrum is that of independent particles, without local fields or spin–orbit coupling. The free electrons' damping isn't calculated, but taken as 0.1 eV. The transitions between bands are smeared by 0.1 eV, and their lifetimes, which would smooth peaks and dips, are left out.", "A reflectance is a flat surface's at normal incidence, and the colour is that of its mirror reflection in daylight. They and ε are means over polarisations. The film is free-standing and has that mean ε, and the sunlight is AM1.5G. The sphere is far smaller than the wavelength, and a value for a range is a mean over photon energy. The dip is the lowest clear local minimum from 390 to 750 nm, and its place is only rough.", "These are the figures of the magnetic order that is given, and can change much with that order. The plasma energy and colour can be far off if the moments are false.", "The lowest plasmon is taken as the first energy at which ε₁ rises through zero with an ε₂ under 2, or under 5 if that zero is sharp. The strongest peak of energy loss can lie far higher. Over 8 eV ε₁ often grazes zero, so the plasmon can be many eV wide, and another zero could have counted. Its energy hasn't been tested against measurement.", "The remaining notes are on the crystal's structure and ground state.", "r²SCAN puts the magnetic metals Cr, Fe and Co too low in energy beside many of their compounds, so one that has been made can seem unstable, most of all where that element is among its competing phases.", "r²SCAN can give a metal moments that are too large, or that the real one lacks, and can choose the wrong order."], "caution": "The crystal's structure or ground state is in some doubt; see the notes after the results.", "structure": {"cell": {"a": 2.944, "c": 15.496}, "sites": [["Ti", "1a", 0, 0, 0], ["Ti", "2g", 0, 0, 0.2012], ["Ti", "2g", 0, 0, 0.4021], ["Co", "1d", 0.5, 0.5, 0.5], ["Ni", "2h", 0.5, 0.5, 0.0908], ["Ni", "2h", 0.5, 0.5, 0.3113]], "relaxed_in": "r²SCAN", "starting_structure": "a calculated one from the Alexandria database"}, "values": {"unscreened_plasma_energy_of_free_electrons_eV": 4.44, "least_unscreened_plasma_energy_over_polarisations_eV": 2.8, "polarisation_of_plasmon_and_onset": "across c", "lowest_plasmon_eV": 15.46, "interband_onset_eV": null, "reflectance_percent": {"450 nm": 50, "550 nm": 42, "633 nm": 38, "650 nm": 38}, "permittivity_at_633_nm": {"ε1": 5.5, "ε2": 11}, "dip_in_reflectance": {"wavelength_nm": 630, "reflectance_percent": 38}, "interband_ε2": {"0.5 eV": 68, "0.75 eV": 43, "1 eV": 29, "1.25 eV": 20, "1.5 eV": 14, "2 eV": 11, "3 eV": 22, "5 eV": 11}, "colour_CIELAB": {"L*": 71, "a*": -1, "b*": -8, "C*": 8}, "sunlight_absorbed_by_an_opaque_piece_percent": 44, "daylight_through_a_10_nm_film_percent": 31, "width_of_hyperbolic_range_eV": 0.0, "absorption_of_a_small_sphere_in_water_um2_per_um3": {"400 to 700 nm": 11, "700 to 1350 nm": 7.9}, "mean_interband_ε2_from_800_to_2500_nm": 32}, "ground_state": {"method": "r²SCAN", "program": "dft", "energy_above_hull_meV_per_atom": 55, "magnetic_order": "ferrimagnetic", "kind_of_order_is_decided_in_this_method": false}, "notes_on_the_results": {"notes": ["The free electrons' plasma energy is 4.44 eV (5.1 across c and 2.8 along c). The plasmon is given for light polarised across c, where the crystal conducts best. That polarisation's ε₁ first rises through zero at 1.68 eV, but with an ε₂ of 12 that is too damped to count as a plasmon. The lowest zero that is sharp, or has little loss, is the plasmon at 15.46 eV.", "Up to 8 eV, the mean ε₂ of the transitions between bands has local peaks of 22 at 3.0 eV and 4.3 at 7.0 eV. For light polarised across c, the ε₂ of the transitions between bands is already over 1 at 0.3 eV, the lowest energy that is looked at, so no onset is given. A clear window, in which it stays under 1 just above the plasmon, is looked for only where the plasmon lies under 5 eV.", "At 633 nm, depending on the polarisation, it reflects 39% across c and 36% along c, a contrast of 2 points by the unrounded values.", "Between 0.5 and 5 eV, a small sphere of it in water absorbs with its most prominent peak at 1.72 eV, where its cross-section for each volume is 15 μm² per μm³ and ε is −1.6 + 10i for the polarisation that absorbs most. By 5 eV that cross-section has risen further, to 37. The sphere's plasmon needs ε₁ near −3.5 and a small ε₂.", "From 3.19 eV to 3.48 eV, ε₁ is negative for one polarisation and positive for another, and that is the widest of several such stretches. But to count as hyperbolic it has to be larger in size than ε₂ in both, and no such range is 0.05 eV wide. Within that stretch it comes nearest at 3.34 eV, where ε is −1.7 + 20i across c and 1.9 + 22i along c.", "The remaining notes are on the crystal's structure and ground state.", "The magnetic order is undecided, since the lowest states are too close to rank with confidence."]}, "run_times": {"this_property": ["r²SCAN single point with independent-particle optics (10 atoms, 676 k-points, 338-point k-mesh for the optics, 171 bands, k·p interpolation between the k-points, spin-polarised): 4.2 min on 4 vCPUs (AMD EPYC)."]}}